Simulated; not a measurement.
{"formula": "InHCl4", "space_group": "C2/c", "property": "relaxed structure and formation energy", "method": {"name": "r²SCAN+rVV10", "program": "dft", "known_error": "On layered crystals in our tests, it missed measured formation enthalpies by 0.08 eV per atom and volumes by 1.9% on average. Its competing phases and elements may have used any of our builds. Put on one zero, their energies agreed within 0.13 meV per atom in nine of ten, but about one magnetic run in fifty ended in another state."}, "notes": ["A learned potential took the relaxation's first steps, and DFT finished it. No distortion of lower symmetry was looked for, except any that an order of spins or orbitals brings, so the crystal may be unstable against one.", "The hull is built from a list of measured and predicted phases of these elements, in the same method. Most of those were relaxed by a learned potential and then loosely by DFT, which in a few left the potential's cell as it was.", "A label such as Cl1 counts that element's sites, in the structure's order.", "The formation energy is relative to fcc In, H₂ molecules and Cl₂ molecules.", "Our list of phases has no other structure of this formula, so none was compared.", "The gap of a halide in r²SCAN+rVV10 is typically 25 to 35% too narrow, by our tests."], "structure": {"cell": {"a": 5.736, "b": 17.387, "c": 6.443, "beta": 94.11}, "sites": [["In", "4e", 0, 0.054, 0.25], ["H", "4e", 0, 0.6505, 0.25], ["Cl", "8f", 0.2414, 0.0516, 0.591], ["Cl", "8f", 0.2357, 0.3442, 0.8855]], "relaxed_in": "r²SCAN+rVV10", "before_relaxation": {"source": "a calculated one from the Alexandria database", "space_group": "C2/c", "cell": {"a": 5.942, "b": 17.798, "c": 6.631, "beta": 95.48}, "sites": [["In", "4e", 0, 0.0529, 0.25], ["H", "4e", 0, 0.6483, 0.25], ["Cl", "8f", 0.2334, 0.0504, 0.5927], ["Cl", "8f", 0.239, 0.3452, 0.871]]}}, "values": {"formation_energy_eV_per_atom": -1.13, "energy_above_hull_meV_per_atom": 55, "cohesive_energy_eV_per_atom": 2.83, "band_gap_eV": 4.31, "gap_is_direct": true, "least_direct_gap_eV": 4.31, "density_g_per_cm3": 2.67, "volume_Å3_per_atom": 26.71, "magnetic_order": "none", "dimensions_of_bonding": 2, "is_polar": false, "nearest_neighbours_Å": {"H–Cl": 1.56, "In–Cl": 2.51}, "neighbours": {"In": "6 Cl (2 at 2.51, 2 at 2.53 and 2 at 2.56 Å) [InCl₆ octahedron, angles 85 to 93°]", "H": "2 Cl at 1.56 Å (173° apart)", "Cl1": "2 In at 2.51 and 2.56 Å (95° apart)", "Cl2": "1 H at 1.56 Å and 1 In at 2.53 Å"}, "shortest_distances_of_other_pairs_Å": {"In–In": 3.73}, "lowest_mixture_of_other_formulas": [{"formula": "InCl3", "space_group": "C2/m", "share_of_atoms": 0.667, "formation_energy_eV_per_atom": -1.461, "structure_is_by_analogy": true}, {"formula": "HCl", "space_group": "Cmc2_1", "share_of_atoms": 0.333, "formation_energy_eV_per_atom": -0.632, "structure_is_from": "the Materials Project"}], "energy_above_that_mixture_meV_per_atom": 55}, "notes_on_the_results": {"notes": ["Through its 6 Cl, In shares edges with 2 In.", "The strongest bonds, judged by their lengths, form layers, and the shortest contact between those is Cl–Cl at 3.59 Å.", "No moments survive from a start with parallel spins.", "The band gap is direct, at Γ. The valence bands are as high at the zone-boundary point k = (0, 1, 0), to within 0.01 eV. Here k is in the reciprocal axes of the conventional cell."]}, "run_times": {"relaxation_and_ground_state": ["The learned potential PET-MAD, first guess at the structure, which DFT may not use (12 atoms): 14 s on 4 vCPUs (Intel Xeon).", "r²SCAN+rVV10 single point (12 atoms, 36 k-points, spin-polarised): 20 s on 4 vCPUs (Intel Xeon).", "r²SCAN+rVV10 relaxation, 2 runs (12 atoms): 7 s (36 k-points, 7 steps) and 10 s (135 k-points, 2 steps) on 16 vCPUs (Intel Xeon).", "r²SCAN+rVV10 single point with band energies (12 atoms, 36 k-points, bands at 65 k-points): 6 s on 16 vCPUs (Intel Xeon).", "r²SCAN+rVV10 single point with band energies (12 atoms, 36 k-points, bands at 10 k-points): 10 s on 4 vCPUs (Intel Xeon).", "Together these used 9.1 vCPU-minutes."]}}